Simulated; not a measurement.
{"formula": "AlVO4", "space_group": "P-1", "property": "band gap", "method": {"name": "HSE06, without phonons or spin–orbit coupling, but for the values that name the coupling", "program": "dft", "known_error": "In our tests on 35 oxides of early transition metals to which it gave over 4 eV, HSE06's gap was always wider than the measured one, mostly an edge of absorption, by 1.0 eV on average."}, "notes": ["HSE06's band edges were sought on its k-mesh, at points where the ground state's bands lie at or near their edges, and where its own levels pointed to a narrower gap. So a place that symmetry doesn't fix is usually taken from those bands, and is only rough.", "Coordinates of k are in the reciprocal axes of the conventional cell."], "values": {"band_gap_eV": 4.72, "gap_type": "indirect", "valence_top_at": "zone-boundary point k = (0.5, −0.5, 0)", "conduction_bottom_at": "near k = (0.09, 0.52, −0.41)", "least_direct_gap_eV": 4.75, "least_direct_gap_at": "near k = (0.29, −0.55, 0.18)", "band_gap_with_spin_orbit_eV": 4.72}, "structure": {"cell": {"a": 6.523, "b": 7.744, "c": 9.119, "alpha": 96.2, "beta": 107.21, "gamma": 101.43}, "sites": [["Al", "2i", 0.0372, 0.1926, 0.4924], ["Al", "2i", 0.251, 0.8004, 0.0918], ["Al", "2i", 0.4609, 0.383, 0.7102], ["V", "2i", 0.0029, 0.4963, 0.7553], ["V", "2i", 0.196, 0.1003, 0.8439], ["V", "2i", 0.4832, 0.1997, 0.3751], ["O", "2i", 0.0425, 0.2006, 0.9255], ["O", "2i", 0.0493, 0.0233, 0.6427], ["O", "2i", 0.0493, 0.349, 0.3521], ["O", "2i", 0.1553, 0.3685, 0.6741], ["O", "2i", 0.1594, 0.5977, 0.9319], ["O", "2i", 0.2486, 0.6354, 0.2365], ["O", "2i", 0.2528, 0.7971, 0.5326], ["O", "2i", 0.2578, 0.9351, 0.9343], ["O", "2i", 0.3546, 0.2267, 0.5239], ["O", "2i", 0.3583, 0.0093, 0.2461], ["O", "2i", 0.4563, 0.2428, 0.8612], ["O", "2i", 0.4778, 0.3818, 0.2851]], "relaxed_in": "r²SCAN", "starting_structure": "a calculated one from the Materials Project"}, "ground_state": {"method": "r²SCAN", "program": "dft", "energy_above_hull_meV_per_atom": 0, "band_gap_eV": 3.49, "magnetic_order": "none"}, "notes_on_the_results": {"notes": ["Spin–orbit coupling doesn't change the gap in r²SCAN on this structure, and so is taken not to change HSE06's."]}, "run_times": {"this_property": ["HSE06 single point with band energies (36 atoms, 12 k-points, bands at 4 k-points): 1.8 min on 16 vCPUs (AMD EPYC).", "r²SCAN+SOC single point with band energies (36 atoms, 24 k-points, with a search for the band edges): 26 min on 16 vCPUs (AMD EPYC).", "Together these used 7.4 vCPU-hours.", "Of these, the runs added for a study of the band edges with spin–orbit coupling used 7.0 vCPU-hours."]}}